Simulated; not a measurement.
{"formula": "MgRu5Si4", "space_group": "P4/mmm", "property": "relaxed structure and formation energy", "method": {"name": "r²SCAN", "program": "dft", "known_error": "On alloys and other crystals with few anions or none in our tests, it missed measured formation enthalpies by 0.05 eV per atom and volumes by 1.5% on average. Its competing phases and elements may have used any of our builds. Put on one zero, their energies agreed within 0.13 meV per atom in nine of ten, but about one magnetic run in fifty ended in another state."}, "notes": ["A learned potential took the relaxation's first steps, and DFT finished it. No distortion of lower symmetry was looked for, except any that an order of spins or orbitals brings, so the crystal may be unstable against one.", "The hull is built from a list of measured and predicted phases of these elements, in the same method. Most of those were relaxed by a learned potential and then loosely by DFT, which in a few left the potential's cell as it was.", "In our tests the cohesive energies of 22 transition metals missed by 0.4 eV per atom on average, and a compound carries its elements' errors in proportion.", "The states at the Fermi level are averaged over about 0.1 eV.", "A label such as Ru1 counts that element's sites, in the structure's order.", "The formation energy is relative to hcp Mg, hcp Ru and diamond Si.", "Our list of phases has no other structure of this formula, so none was compared."], "structure": {"cell": {"a": 2.929, "c": 14.978}, "sites": [["Mg", "1a", 0, 0, 0], ["Ru", "1d", 0.5, 0.5, 0.5], ["Ru", "2h", 0.5, 0.5, 0.119], ["Ru", "2h", 0.5, 0.5, 0.3085], ["Si", "2g", 0, 0, 0.2021], ["Si", "2g", 0, 0, 0.4012]], "relaxed_in": "r²SCAN", "before_relaxation": {"source": "a calculated one from the Alexandria database", "space_group": "P4/mmm", "cell": {"a": 2.959, "c": 15.07}, "sites": [["Mg", "1a", 0, 0, 0], ["Ru", "1d", 0.5, 0.5, 0.5], ["Ru", "2h", 0.5, 0.5, 0.1189], ["Ru", "2h", 0.5, 0.5, 0.3084], ["Si", "2g", 0, 0, 0.2018], ["Si", "2g", 0, 0, 0.4013]]}}, "values": {"formation_energy_eV_per_atom": -0.575, "energy_above_hull_meV_per_atom": 37, "cohesive_energy_eV_per_atom": 5.76, "band_gap_eV": 0.0, "states_at_fermi_level_per_eV_per_atom": 0.34, "unenhanced_sommerfeld_coefficient_mJ_per_K2_per_mol_of_atoms": 0.8, "density_g_per_cm3": 8.3, "volume_Å3_per_atom": 12.85, "magnetic_order": "none", "dimensions_of_bonding": 3, "is_polar": false, "nearest_neighbours_Å": {"Ru–Si": 2.42, "Mg–Ru": 2.73}, "neighbours": {"Mg": "8 Ru at 2.73 Å, 4 Mg at 2.93 Å and 2 Si at 3.03 Å", "Ru1": "8 Si at 2.55 Å and 6 Ru (2 at 2.87 and 4 at 2.93 Å)", "Ru2": "4 Si at 2.42 Å, 4 Mg at 2.73 Å and 5 Ru (1 at 2.84 and 4 at 2.93 Å)", "Ru3": "8 Si (4 at 2.49 and 4 at 2.61 Å) and 6 Ru (1 at 2.84, 1 at 2.87 and 4 at 2.93 Å)", "Si1": "8 Ru (4 at 2.42 and 4 at 2.61 Å), 5 Si (4 at 2.93 and 1 at 2.98 Å) and 1 Mg at 3.03 Å", "Si2": "8 Ru (4 at 2.49 and 4 at 2.55 Å) and 6 Si (4 at 2.93, 1 at 2.96 and 1 at 2.98 Å)"}, "lowest_mixture_of_other_formulas": [{"formula": "MgRu6Si5", "space_group": "Immm", "share_of_atoms": 0.6, "formation_energy_eV_per_atom": -0.632, "structure_is_from": "Alexandria"}, {"formula": "MgRu4Si3", "space_group": "P4/mmm", "share_of_atoms": 0.4, "formation_energy_eV_per_atom": -0.582, "structure_is_from": "Alexandria"}], "energy_above_that_mixture_meV_per_atom": 37}, "notes_on_the_results": {"notes": ["The relaxed crystal is itself among the listed phases, one from Alexandria.", "No lower state came from starting with parallel or opposed spins."]}, "run_times": {"relaxation_and_ground_state": ["The learned potential PET-MAD, first guess at the structure, which DFT may not use (10 atoms): 15 s on 4 vCPUs (AMD EPYC).", "r²SCAN single point, 7 runs (10 atoms): from 6 s (288 k-points, light settings) to 18 s (288 k-points, spin-polarised, light settings) on 4 vCPUs (AMD EPYC), summing to 79 s.", "r²SCAN single point, 4 runs (20 atoms, 144 k-points, spin-polarised, light settings): 10 to 14 s each on 16 vCPUs (AMD EPYC), summing to 44 s.", "r²SCAN relaxation, 2 runs (10 atoms): 8 s (324 k-points, 6 steps) and 10 s (676 k-points, 4 steps) on 16 vCPUs (AMD EPYC).", "r²SCAN single point with band energies (10 atoms, 507 k-points, bands at 175 k-points): 9 s on 16 vCPUs (AMD EPYC).", "Together these used 25 vCPU-minutes."]}}